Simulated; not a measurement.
{"formula": "La2GeS5", "space_group": "P2_1/c", "property": "dielectric response", "method": {"name": "r²SCAN perturbation theory, at 0 K", "program": "dft", "known_error": "In our tests against measurements, in r²SCAN, electronic permittivities of main-group and closed-shell compounds were typically 4% too high (65 crystals), and static ones under 20 were 4% off (85, mostly measured at room temperature)."}, "notes": ["The indices and the reflectance, at normal incidence, hold well below the gap and above the vibrations, and the polarisability is by Clausius and Mossotti's relation. A single permittivity is a mean over directions, and the single index and the reflectance follow from the mean electronic permittivity. The principal indices are listed lowest first, and the birefringence is their spread.", "Tensors have x along a and y in the plane of a and b, and a Born tensor is that of the atom at its site's listed position, with a row for each direction of the field. An element's sites are numbered in the structure's order.", "The listed frequencies are harmonic, at Γ and transverse, with each degenerate set given once. Stability away from Γ wasn't calculated.", "The remaining notes are on the crystal's structure and ground state.", "The gap in r²SCAN is typically 20 to 30% too narrow, by our tests."], "caution": "Some of these results are doubtful; see the notes after them.", "values": {"static_permittivity": 15.6, "electronic_permittivity": 6.53, "ionic_permittivity": 9.05, "refractive_index": 2.56, "principal_refractive_indices": [2.487, 2.579, 2.601], "birefringence": 0.114, "reflectance_below_the_gap": 0.191, "electronic_polarisability_Å3_per_formula_unit": 29.7, "static_permittivity_tensor": [[15.3, 0, 0], [0, 15.6, 0], [0, 0, 15.9]], "electronic_permittivity_tensor": [[6.64, 0, -0.07], [0, 6.77, 0], [-0.07, 0, 6.2]], "born_charges_e": [{"site": "La1", "mean": 4.26, "tensor": [[4.34, 0.01, -0.1], [-0.38, 4.39, -0.31], [-0.07, -0.47, 4.05]]}, {"site": "La2", "mean": 4.16, "tensor": [[4.06, -0.04, 0.04], [-0.25, 4.3, 0.14], [-0.13, 0.07, 4.12]]}, {"site": "Ge", "mean": 2.9, "tensor": [[2.91, 0.19, -0.11], [-0.02, 3.18, -0.25], [0.17, -0.03, 2.61]]}, {"site": "S1", "mean": -2.33, "tensor": [[-2.41, 0.45, 0.41], [0.48, -2.14, 0.02], [0.36, -0.06, -2.45]]}, {"site": "S2", "mean": -2.86, "tensor": [[-2.67, -0.03, 0.13], [-0.08, -3.59, 0.07], [0.22, -0.05, -2.31]]}, {"site": "S3", "mean": -2.01, "tensor": [[-1.82, -0.07, -0.09], [-0.15, -1.82, 0.25], [-0.23, 0.21, -2.4]]}, {"site": "S4", "mean": -2.17, "tensor": [[-1.97, -0.37, -0.43], [-0.29, -2.39, -0.39], [-0.42, -0.25, -2.17]]}, {"site": "S5", "mean": -1.94, "tensor": [[-2.45, -0.01, 0.15], [-0.17, -1.93, 0.19], [0.11, 0.17, -1.46]]}], "infrared_active_frequencies_cm-1": [51, 57, 66, 84, 84, 90, 93, 103, 104, 113, 114, 120, 127, 134, 138, 148, 150, 164, 169, 169, 175, 181, 181, 193, 201, 202, 209, 212, 214, 216, 222, 222, 227, 240, 250, 280, 286, 358, 360, 366, 367, 396, 399, 415, 430], "permittivity_that_each_adds": [0.05, 0.03, 0.45, 0.02, 0.07, 0.09, 0.19, 0.65, 1.16, 0.0, 0.22, 0.25, 0.04, 0.15, 0.61, 0.17, 0.28, 0.02, 0.01, 0.39, 0.08, 0.44, 0.0, 0.21, 0.44, 0.04, 0.19, 0.39, 0.01, 0.38, 0.6, 0.38, 0.13, 0.18, 0.01, 0.1, 0.14, 0.04, 0.15, 0.0, 0.0, 0.18, 0.0, 0.1, 0.02], "other_optical_frequencies_cm-1": [60, 62, 67, 72, 73, 84, 86, 94, 97, 100, 103, 112, 115, 118, 123, 124, 135, 136, 149, 151, 155, 157, 161, 168, 179, 185, 195, 202, 207, 210, 217, 221, 228, 236, 237, 243, 251, 253, 272, 284, 358, 359, 364, 367, 395, 401, 422, 431], "highest_polar_longitudinal_frequency_cm-1": 433}, "structure": {"cell": {"a": 7.697, "b": 12.791, "c": 7.961, "beta": 101.33}, "sites": [["La", "4e", 0.1594, 0.1667, 0.1333], ["La", "4e", 0.2394, 0.5933, 0.0423], ["Ge", "4e", 0.338, 0.6166, 0.5921], ["S", "4e", 0.1297, 0.7054, 0.6966], ["S", "4e", 0.1365, 0.1206, 0.4979], ["S", "4e", 0.1713, 0.5272, 0.3823], ["S", "4e", 0.4198, 0.0068, 0.2827], ["S", "4e", 0.4641, 0.2319, 0.9511]], "relaxed_in": "r²SCAN", "starting_structure": "a measured one from the Crystallography Open Database"}, "ground_state": {"method": "r²SCAN", "program": "dft", "energy_above_hull_meV_per_atom": 0, "magnetic_order": "none"}, "notes_on_the_results": {"notes": ["The k-mesh may be coarse for the vibrations. It wasn't refined further, since a small error in their forces would change the static permittivity by under 4%.", "Of the 9.05 that the ions add to the mean permittivity, 1.16 comes from the vibration at 104 cm⁻¹ (kinetic energy 50% S, 39% La and 11% Ge). The lowest vibration that adds 0.1 or more is at 66 cm⁻¹ (76% La, 14% S and 10% Ge), and adds 0.45. The polar vibrations' mean frequency, weighted by what each adds and taken over inverse squares, is 132 cm⁻¹. That leaves out those under 66 cm⁻¹, which together add only 0.08.", "The lowest optical vibration's kinetic energy is 56% La, 24% S and 20% Ge, and the highest one's 70% S and 29% Ge.", "The structure's symmetry forbids piezoelectricity.", "The remaining notes are on the crystal's structure and ground state.", "Learned potentials relaxed some other structures of this formula and put them higher, and DFT didn't calculate them, so one may still be lower."]}, "run_times": {"this_property": ["r²SCAN DFPT Γ-point phonons, permittivity and Born charges with their ground state (32 atoms, 24 k-points, further k-points of its own for the field's response): 3.5 min on 16 vCPUs (AMD EPYC)."]}}